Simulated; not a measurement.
{"formula": "BaTiV2O8", "space_group": "P-3m1", "property": "Seebeck coefficient against doping and temperature", "of": {"carriers": "electrons"}, "method": {"name": "Boltzmann equation at a constant relaxation time, on r²SCAN's bands with spin–orbit coupling", "program": "The DFT code and BoltzTraP2 26.3.1", "known_error": "In our only tests with gaps over 1 eV in r²SCAN, on three oxides and TiCoSb, whose gaps reach 2.2 eV, it fell short of all 14 measured coefficients, typically by a third."}, "notes": ["BoltzTraP2 interpolated the bands from 70 k-points that symmetry leaves distinct, and misses further points near the edges by about 1 meV.", "Each mass is that of one parabolic band with as many electrons and the same conductivity or Seebeck coefficient.", "The values without an axis are for grains of all orientations side by side.", "While one sign of carrier conducts, the coefficient depends on how the relaxation time changes with energy, and not on its length. The second set of values has scattering in proportion to the density of states, which in doped crystals missed measurements by more, nearly always falling short, and sometimes had the wrong sign.", "The highest power factor is sought among the dopings of 10¹⁷ to 10²¹ per cm³ that give the coefficient the carriers' own sign, and leave the Fermi level within 0.5 eV of the gap.", "Doping only moves the Fermi level in the static crystal's bands, which is crude at 10²¹ per cm³. Phonon drag and polarons are left out, and whether the crystal can be so doped or so heated isn't calculated.", "The remaining notes are on the crystal's structure and ground state.", "In our tests on thirteen oxides of pentavalent V, the gap in r²SCAN was from 13% narrower than the measured one to 30% wider, and more often wider."], "structure": {"cell": {"a": 5.505, "c": 7.115}, "sites": [["Ba", "1a", 0, 0, 0], ["Ti", "1b", 0, 0, 0.5], ["V", "2d", "1/3", "2/3", 0.2603], ["O", "2d", "1/3", "2/3", 0.029], ["O", "6i", 0.1607, 0.8393, 0.3331]], "relaxed_in": "r²SCAN", "starting_structure": "a calculated one, made by putting other elements into a structure from the Materials Project or the Crystallography Open Database and relaxing it with the learned potential PET-OMat"}, "values": {"net_doping_per_cm3": [1e+18, 1e+19, 1e+20, 1e+21], "seebeck_coefficient_microvolt_per_K": {"300 K": [-596, -399, -214, -75], "600 K": [-698, -500, -305, -129], "900 K": [-748, -550, -353, -165]}, "seebeck_coefficient_with_scattering_by_density_of_states_microvolt_per_K": {"300 K": [-506, -311, -141, -44], "600 K": [-623, -426, -235, -81], "900 K": [-684, -486, -291, -113]}, "seebeck_coefficient_by_axis_microvolt_per_K": {"a": {"300 K": [-600, -404, -219, -79], "600 K": [-704, -506, -310, -133], "900 K": [-753, -555, -358, -168]}, "c": {"300 K": [-566, -369, -180, -17], "600 K": [-639, -441, -244, -59], "900 K": [-683, -485, -287, -97]}}, "conductivity_over_relaxation_time_1e18_per_ohm_m_s": {"300 K": [0.02, 0.2, 1.9, 16], "600 K": [0.017, 0.17, 1.7, 15], "900 K": [0.014, 0.14, 1.4, 13]}, "conductivity_over_relaxation_time_by_axis_1e18_per_ohm_m_s": {"a": {"300 K": [0.026, 0.25, 2.5, 23], "600 K": [0.023, 0.23, 2.3, 21], "900 K": [0.02, 0.2, 2.0, 18]}, "c": {"300 K": [0.0077, 0.076, 0.7, 3.1], "600 K": [0.0046, 0.046, 0.43, 2.4], "900 K": [0.0029, 0.029, 0.28, 1.8]}}, "fermi_level_above_the_conduction_band_bottom_eV": {"300 K": [-0.11, -0.05, 0.02, 0.14], "600 K": [-0.28, -0.16, -0.04, 0.12], "900 K": [-0.48, -0.3, -0.12, 0.09]}, "conductivity_mass_in_electron_masses": {"300 K": [1.4, 1.4, 1.5, 1.7], "600 K": [1.7, 1.7, 1.7, 1.9], "900 K": [1.9, 1.9, 2.0, 2.2]}, "seebeck_mass_in_electron_masses": {"300 K": [2.2, 2.2, 2.3, 2.6], "600 K": [2.4, 2.4, 2.5, 2.5], "900 K": [2.4, 2.4, 2.4, 2.3]}, "highest_power_factor_over_relaxation_time_1e10_W_per_m_K2_s": {"300 K": 11, "600 K": 25, "900 K": 35}, "doping_at_that_power_factor_per_cm3": {"300 K": 4e+20, "600 K": 7e+20, "900 K": 9e+20}, "seebeck_coefficient_at_that_power_factor_microvolt_per_K": {"300 K": -127, "600 K": -155, "900 K": -171}, "gap_of_these_bands_eV": 2.66}, "ground_state": {"method": "r²SCAN", "program": "dft", "energy_above_hull_meV_per_atom": 0, "magnetic_order": "none"}, "notes_on_the_results": {"notes": ["The bands have a gap of 2.66 eV, against a gap of 2.67 eV without spin–orbit coupling.", "Within 0.3 eV of their bottom, the conduction bands have minima at Γ (one valley) and at Γ (one valley, 0.03 eV higher)."]}, "run_times": {"this_property": ["r²SCAN+SOC single point with band energies, 2 runs (12 atoms, 4×4×4 k-mesh): 24 s (bands at 38 k-points) and 27 s (bands at 52 k-points) on 16 vCPUs (Intel Xeon).", "BoltzTraP2, band interpolation and Boltzmann transport (12 atoms, 9 bands, 70 irreducible k-points): 4 s on 4 vCPUs (AMD EPYC).", "BoltzTraP2, band interpolation and search for valleys (12 atoms, 9 bands, 70 irreducible k-points): 2 s on 4 vCPUs (AMD EPYC).", "Together these used 14 vCPU-minutes."]}}